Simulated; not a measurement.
{"formula": "Sc2IrCuGa4", "space_group": "Amm2", "property": "orbital make-up of the electronic states", "method": {"name": "r²SCAN, with Löwdin's projections of the states", "program": "our DFT code", "known_error": "In our tests on 61 crystals, our DFT code and VASP agreed within 0.05 eV on a centre and 1 point on a share nine times in ten, but another choice of orbitals often changes a share by 10 to 60% of itself, and typically moves a centre by 0.1 eV, or by 0.3 for an early metal's d and 0.7 for a metal's p."}, "notes": ["Our DFT code projects the states on free atoms' orbitals, made orthogonal by Löwdin's method, and our own script averages over energy, so counts and shares are approximate.", "A shell's centre is the mean energy of the middle 80% of its filled states, over all its element's atoms, and its marks are the means around their 10% and 90% points. Its count includes its share of the bonds, so a formally empty shell has one too.", "Energies are from the Fermi level, and states are counted down to −12 eV, or −17 for Sc 3d, Ga 4s and Ga 4p. A shell may have gaps between its marks, so its centre is a mean and needn't be a level. Weight in a distant band can pull a mark far out, and the centre too.", "Densities of states are of both spins, and are converged to about 5%, except beside narrow peaks and in dips. Those at the Fermi level are averaged over about 0.1 eV, so beside a steep edge they take in its tail.", "The rest of the states lies in shells that aren't named, such as most elements' outer s, or in no orbital, as between the atoms. Most metals' empty p shells aren't projected on, so their neighbours' counts and shares take in part of that weight.", "The d shell of Sc is wide enough to take in part of the neighbours' states, so its weight in the filled states and at the Fermi level can be too high.", "These states are calculated without spin–orbit coupling, which would split Ir 5d."], "structure": {"cell": {"a": 6.508, "b": 4.119, "c": 9.703}, "sites": [["Sc", "2a", 0, 0, 0], ["Sc", "2b", 0.5, 0, 0.161], ["Ir", "2a", 0, 0, 0.2865], ["Cu", "2b", 0.5, 0, 0.8765], ["Ga", "4c", 0.205, 0, 0.7125], ["Ga", "4c", 0.3057, 0, 0.4494]], "relaxed_in": "r²SCAN", "starting_structure": "a calculated one from the Open Quantum Materials Database"}, "values": {"filled_shells": {"Sc 3d": {"electrons_per_atom": 1.8, "centre_eV": -2.06, "lower_mark_eV": -6.1, "upper_mark_eV": -0.3}, "Ir 5d": {"electrons_per_atom": 8.1, "centre_eV": -2.92, "lower_mark_eV": -4.9, "upper_mark_eV": -1.2}, "Cu 3d": {"electrons_per_atom": 9.6, "centre_eV": -3.69, "lower_mark_eV": -4.4, "upper_mark_eV": -2.8}, "Ga 4s": {"electrons_per_atom": 1.1, "centre_eV": -6.97, "lower_mark_eV": -9.7, "upper_mark_eV": -2.4}, "Ga 4p": {"electrons_per_atom": 2.4, "centre_eV": -3.38, "lower_mark_eV": -7.7, "upper_mark_eV": -0.7}}, "states_at_the_fermi_level_per_eV_per_atom": 0.36, "mean_states_per_eV_per_atom_in_ranges_from_the_fermi_level": {"−1.5 to 0 eV": 0.53, "−0.3 to 0 eV": 0.41, "0 to 0.3 eV": 0.33, "0 to 1.5 eV": 0.35}, "shares_at_the_fermi_level_percent": {"Sc 3d": 44, "Ga 4p": 31, "Ir 5d": 12, "Ga 4s": 3, "Cu 3d": 3, "the rest": 7}, "states_at_the_fermi_level_per_eV_per_atom_of_its_element": {"Sc 3d": 0.63, "Ir 5d": 0.33, "Cu 3d": 0.079, "Ga 4s": 0.023, "Ga 4p": 0.22}}, "ground_state": {"method": "r²SCAN", "program": "our DFT code", "energy_above_hull_meV_per_atom": 2, "magnetic_order": "none"}, "notes_on_the_results": {"notes": ["Within 1.5 eV of the Fermi level the density of states, per eV and atom and averaged over about 0.1 eV, is highest (0.74) at the upper end of that range. Within 1.5 eV of the Fermi level it is lowest (0.29) at +0.45 eV."]}, "run_times": {"this_property": ["Our DFT code, r²SCAN single point with density of states (8 atoms, 486 k-points, 2,890-point k-mesh for the density of states): 38 s on 16 vCPUs (AMD EPYC)."]}}